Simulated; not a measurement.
{"formula": "BaRu2Ge2", "space_group": "Fddd", "property": "Seebeck coefficient against doping and temperature", "of": {"carriers": "holes"}, "method": {"name": "Boltzmann equation at a constant relaxation time, on HSE06's bands with spin–orbit coupling, as our own script fitted them to its levels and r²SCAN's", "program": "The DFT code and BoltzTraP2 26.3.1", "known_error": "In our tests on five undoped semimetals at 300 K, it had the wrong sign in two, and missed the measured coefficients by 8 to 79 μV/K, while it gave another, Fe₂VAl, a false gap of about 1 eV. In later tests with the DFT code on ScAs and WSi₂, whose bands overlap by over 1 eV, it had the right signs, and missed their small coefficients by up to 7 μV/K. Our only test on a doped crystal whose bands overlap by over 0.1 eV in r²SCAN was Cu₃SbSe₄, which is really a semiconductor, and there it missed measured coefficients by up to 370 μV/K."}, "notes": ["BoltzTraP2 interpolated the bands from 769 k-points that symmetry leaves distinct, and misses further points near the edges by about 8 meV.", "Each mass is that of one parabolic band with as many holes and the same conductivity or Seebeck coefficient. Those are of the holes alone, and count the undoped crystal's own among them.", "The values without an axis are for grains of all orientations side by side.", "While one sign of carrier conducts, the coefficient depends on how the relaxation time changes with energy, and not on its length. The second set of values has scattering in proportion to the density of states, which in doped crystals missed measurements by more, nearly always falling short, and sometimes had the wrong sign. Among undoped semimetals it had the measured sign in CoSi, NbP, NbAs, TaAs and ScAs, but on r²SCAN's bands not in Fe₂VAl.", "Doping only moves the Fermi level in the static crystal's bands, which is crude at 10²¹ per cm³. Phonon drag and polarons are left out, and whether the crystal can be so doped or so heated isn't calculated."], "caution": "Some of these results are doubtful; see the notes after them.", "values": {"net_doping_per_cm3": [1e+18, 1e+19, 1e+20, 1e+21], "seebeck_coefficient_microvolt_per_K": {"300 K": [44, 45, 51, 43], "600 K": [39, 40, 47, 63], "900 K": [29, 29, 36, 65]}, "seebeck_coefficient_with_scattering_by_density_of_states_microvolt_per_K": {"300 K": [-30, -28, -14, 38], "600 K": [-28, -27, -21, 32], "900 K": [-22, -22, -18, 21]}, "seebeck_coefficient_by_axis_microvolt_per_K": {"a": {"300 K": [-4, -3, 5, 23], "600 K": [-34, -34, -26, 20], "900 K": [-58, -57, -52, -5]}, "b": {"300 K": [48, 48, 53, 42], "600 K": [52, 52, 58, 65], "900 K": [51, 51, 56, 72]}, "c": {"300 K": [139, 139, 132, 60], "600 K": [154, 154, 150, 97], "900 K": [146, 146, 145, 113]}}, "conductivity_over_relaxation_time_1e18_per_ohm_m_s": {"300 K": [34, 34, 36, 69], "600 K": [42, 42, 44, 68], "900 K": [52, 52, 53, 70]}, "conductivity_over_relaxation_time_by_axis_1e18_per_ohm_m_s": {"a": {"300 K": [33, 33, 33, 43], "600 K": [43, 43, 42, 44], "900 K": [54, 54, 52, 48]}, "b": {"300 K": [53, 54, 58, 110], "600 K": [64, 64, 67, 110], "900 K": [75, 75, 78, 110]}, "c": {"300 K": [15, 15, 18, 55], "600 K": [20, 20, 23, 54], "900 K": [26, 26, 28, 53]}}, "undoped_seebeck_coefficient_microvolt_per_K": {"300 K": 44, "600 K": 39, "900 K": 29}, "undoped_seebeck_coefficient_with_scattering_by_density_of_states_microvolt_per_K": {"300 K": -30, "600 K": -28, "900 K": -22}, "undoped_seebeck_coefficient_by_axis_microvolt_per_K": {"a": {"300 K": -4, "600 K": -35, "900 K": -58}, "b": {"300 K": 48, "600 K": 52, "900 K": 51}, "c": {"300 K": 139, "600 K": 154, "900 K": 146}}, "undoped_conductivity_over_relaxation_time_1e18_per_ohm_m_s": {"300 K": 34, "600 K": 42, "900 K": 52}, "undoped_conductivity_over_relaxation_time_by_axis_1e18_per_ohm_m_s": {"a": {"300 K": 33, "600 K": 43, "900 K": 54}, "b": {"300 K": 53, "600 K": 64, "900 K": 75}, "c": {"300 K": 15, "600 K": 20, "900 K": 26}}, "undoped_carriers_of_each_sign_per_cm3": {"300 K": 2.6e+20, "600 K": 3.5e+20, "900 K": 4.8e+20}, "fermi_level_below_the_valence_band_top_eV": {"300 K": [0.03, 0.03, 0.04, 0.12], "600 K": [0.01, 0.01, 0.02, 0.12], "900 K": [0.0, 0.0, 0.01, 0.11]}, "conductivity_mass_in_electron_masses": {"300 K": [0.48, 0.48, 0.48, 0.51], "600 K": [0.52, 0.52, 0.52, 0.55], "900 K": [0.57, 0.57, 0.57, 0.61]}, "seebeck_mass_in_electron_masses": {"300 K": [2.9, 2.9, 2.8, 2.1], "600 K": [2.3, 2.3, 2.3, 1.9], "900 K": [1.9, 1.9, 1.9, 1.7]}, "highest_power_factor_over_relaxation_time_1e10_W_per_m_K2_s": {"300 K": 16, "600 K": 27, "900 K": 30}, "doping_at_that_power_factor_per_cm3": {"300 K": 5e+20, "600 K": 1e+21, "900 K": 1e+21}, "seebeck_coefficient_at_that_power_factor_microvolt_per_K": {"300 K": 55, "600 K": 63, "900 K": 65}, "overlap_of_these_bands_eV": 0.29}, "structure": {"origin_choice": 2, "cell": {"a": 6.479, "b": 10.573, "c": 12.61}, "sites": [["Ba", "8a", 0.125, 0.125, 0.125], ["Ru", "16g", 0.125, 0.125, 0.5012], ["Ge", "16f", 0.125, 0.4487, 0.125]], "relaxed_in": "r²SCAN", "starting_structure": "a calculated one from the Materials Project"}, "ground_state": {"method": "r²SCAN", "program": "dft", "energy_above_hull_meV_per_atom": 0, "magnetic_order": "none"}, "notes_on_the_results": {"notes": ["The bands are r²SCAN's, corrected by a fit to HSE06's own levels at 62 k-points. Near the edges the fit misses a point that is left out of it by about 20 meV, on average.", "The bands have an overlap of 0.29 eV, against an overlap of 0.28 eV in r²SCAN with spin–orbit coupling. A narrow gap or an overlap can change much with the method, and these results with it.", "Within 0.3 eV of their top, the valence bands have maxima at a point near k = (0.25, 0.53, 0.14) (4 valleys). Here k is in the reciprocal axes of the conventional cell. Near the conduction band's bottom the fit misses one of HSE06's own levels by 27 meV. Valleys with a barrier of under 15 meV between them count as one.", "If the real crystal has a gap, even HSE06 may leave it too narrow or closed, since the structure was relaxed without one, which can move the bonds that set it.", "The undoped crystal's own electrons and holes change the coefficient by 10 μV/K or more up to 10²¹ per cm³ at 300 K, up to 10²¹ at 600 K and up to 10²¹ at 900 K, and the second set's often at heavier doping and lower temperature too. Those values hang on the overlap, and on giving electrons and holes the same relaxation time.", "The undoped values hang on the overlap, and the coefficient above all on the assumption that electrons and holes have the same relaxation time. At 300, 600 and 900 K the two sets disagree even in its sign, so the bands alone don't settle it.", "The highest power factor is sought among the dopings of 10¹⁷ to 10²¹ per cm³ that give the coefficient the carriers' own sign, and leave the Fermi level within 0.5 eV of the overlap. At 600 and 900 K it is still rising at one of those limits. At 300, 600 and 900 K its coefficient is under 100 μV/K in size, so the carriers' own conduction of heat would leave a poor thermoelectric."]}, "run_times": {"this_property": ["r²SCAN+SOC single point with band energies, 14 runs (10 atoms, 240 k-points): from 20 s (bands at 8 k-points) to 57 s (bands at 86 k-points) on 16 vCPUs (AMD EPYC), summing to 9.0 min.", "Gaussian-process model of a hybrid's correction to the bands, 5 runs: 2 to 3 s each on 4 vCPUs (AMD EPYC), summing to 14 s.", "HSE06+SOC single point with band energies, 5 runs (10 atoms, 3×3×3 k-mesh, light settings): from 7.8 min (bands at 9 k-points) to 11 min (bands at 12 k-points) on 16 vCPUs (AMD EPYC), summing to 48 min.", "BoltzTraP2, band interpolation and Boltzmann transport (10 atoms, 10 bands, 769 irreducible k-points): 21 s on 4 vCPUs (AMD EPYC).", "BoltzTraP2, band interpolation and search for valleys (10 atoms, 10 bands, 769 irreducible k-points): 18 s on 4 vCPUs (AMD EPYC).", "Together these used 15 vCPU-hours."]}}